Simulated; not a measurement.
{"formula": "SrSnGeO5", "space_group": "C2/c", "property": "elastic stiffness", "method": {"name": "r²SCAN, from the stresses under strains of about 1% with the atoms relaxed, at 0 K", "program": "dft", "known_error": "In our tests of r²SCAN on semiconductors and insulators without moments, the bulk modulus was typically 6% from the measured one (167 crystals), and the shear modulus 4%, mostly too high (57)."}, "notes": ["The constants are the independent ones, in Voigt's notation, with x along a and y in the plane of a and b.", "The values leave out spin–orbit coupling.", "The remaining notes are on the crystal's structure and ground state.", "The gap in r²SCAN is typically 20 to 30% too narrow, by our tests."], "structure": {"cell": {"a": 6.917, "b": 9.322, "c": 7.32, "beta": 113.36}, "sites": [["Sr", "4e", 0, 0.3351, 0.25], ["Sn", "4a", 0, 0, 0], ["Ge", "4e", 0, 0.6856, 0.25], ["O", "4e", 0, 0.0766, 0.25], ["O", "8f", 0.1045, 0.2074, 0.6125], ["O", "8f", 0.1844, 0.4318, 0.9203]], "relaxed_in": "r²SCAN", "starting_structure": "a calculated one from the Alexandria database"}, "values": {"bulk_modulus_GPa": null, "shear_modulus_GPa": null, "young_modulus_GPa": null, "poisson_ratio": null, "elastically_stable": false, "elastic_constants_GPa": {"C11": 178, "C12": 70.4, "C13": 59.7, "C22": 269, "C23": 85.6, "C33": 203, "C44": 15.4, "C55": 73.9, "C66": 45.3, "C15": 41.6, "C25": 4.9, "C35": -17.1, "C46": 28.8}, "density_g_per_cm3": 5.5}, "ground_state": {"method": "r²SCAN", "program": "dft", "energy_above_hull_meV_per_atom": 0, "magnetic_order": "none"}, "notes_on_the_results": {"notes": ["The crystal is mechanically unstable, and has no moduli: a strain in the proportions ε₄ = 1, ε₆ = −0.6 lowers its energy."]}, "run_times": {"this_property": ["r²SCAN relaxation in a fixed cell for the elastic constants, 9 runs (16 atoms, 100 k-points): from 12 s (2 steps) to 25 s (6 steps) on 16 vCPUs (AMD EPYC), summing to 2.8 min."]}}